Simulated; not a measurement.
{"formula": "Cu2SiO3", "space_group": "Imm2", "property": "large polarons", "method": {"name": "r²SCAN, by Fröhlich's model and Feynman's solution of it, from the band masses, the Born charges and the vibrations at Γ", "program": "dft", "known_error": "In our tests on six simple semiconductors and halides, the electrons' coupling lay within 20% of the value that follows from measurements in five (listed by Devreese, arXiv:cond-mat/0004497) and was half of it in CuCl (whose measured phonon we took from memory), and holes, edges of d or f bands and compounds of Pb, Bi or Po weren't tested."}, "notes": ["Masses are in electron masses, at the polar phonons' energy from each band edge, and α is the Fröhlich coupling. The model leaves out short-range forces, which can trap a carrier whatever its α.", "Here k is in the reciprocal vectors of the cell that is given.", "The remaining notes are on the crystal's structure and ground state.", "r²SCAN binds monovalent Cu in oxides too weakly against divalent Cu and the metal, by about 0.1 eV for each Cu atom in our test against measurement. So it makes Cu₂O unstable against CuO and Cu, though the real one is stable.", "r²SCAN puts Cu's and Ag's filled d levels too high, so such a compound's gap is typically 0.8 to 1.5 eV too narrow, and can close."], "caution": "Some of these results are doubtful; see the notes after them.", "values": {"electron_frohlich_coupling": null, "electron_polaron_binding_meV": null, "electron_polaron_mass_m_e": null, "hole_frohlich_coupling": null, "hole_polaron_binding_meV": null, "hole_polaron_mass_m_e": null, "mean_longitudinal_polar_phonon_meV": null}, "structure": {"cell": {"a": 2.834, "b": 10.689, "c": 4.382}, "sites": [["Cu", "4d", 0, 0.278, 0], ["Si", "2a", 0, 0, 0.0418], ["O", "2b", 0, 0.5, 0.341], ["O", "4d", 0, 0.1264, 0.2458]], "relaxed_in": "r²SCAN", "starting_structure": "a guess, made by putting other elements into a known structure and scaling its cell"}, "ground_state": {"method": "r²SCAN", "program": "dft", "energy_above_hull_meV_per_atom": 231, "magnetic_order": "none"}, "notes_on_the_results": {"notes": ["A vibration at Γ is imaginary, at 117i cm⁻¹, so the crystal would distort. That vibration's kinetic energy is 42% O, 37% Cu and 21% Si.", "ε∞ is 4.64. What follows is for the undistorted crystal, and leaves out any vibration that stays imaginary with the long wave's own field. By the others, 1/ε∞ − 1/ε₀, as a mean over directions, is 0.0901. The longitudinal polar modes that screen most lie between 15 and 125 meV. One mean stands for them only roughly. Of all this, only ε∞ counts as a value.", "Electrons, at Γ: the conductivity mass is 0.60, and α uses ⟨√m⟩² = 0.61. Summed over the polar modes, α is 1.16, and with a mean phonon of 56 meV the length √(ħ/2mω) is 10.6 Å. The polaron is bound by 65.9 meV, and its mass is 0.74. None of these numbers for the electrons counts as a value, since the crystal would distort.", "Holes, at the zone-boundary point k = (0, 1, 0): the conductivity mass is 4.2, and α uses ⟨√m⟩² = 4.3. Summed over the polar modes, α is 3.07, and with a mean phonon of 56 meV the length √(ħ/2mω) is 4.0 Å. The polaron is bound by 181 meV, and its mass is 8.1. So heavy a carrier, with so short a length, may really be a small polaron, which this model doesn't describe. Another valley at the zone-boundary point k = (0.5, 0, 0.5), 0.07 eV further from the gap, is left out. None of these numbers for the holes counts as a value, since the crystal would distort.", "With so narrow a calculated gap, ε∞ and a light band's mass can be far off, and the polarons' values with them.", "The remaining notes are on the crystal's structure and ground state.", "The crystal's relaxation moved far from the starting structure."]}, "run_times": {"this_property": ["r²SCAN DFPT Γ-point phonons, permittivity and Born charges with their ground state (6 atoms, 432 k-points, further k-points of its own for the field's response): 26 s on 16 vCPUs (AMD EPYC).", "r²SCAN single point with band energies, 5 runs (6 atoms, 432 k-points): from 9 s (bands at 21 k-points) to 11 s (bands at 56 k-points) on 4 vCPUs (AMD EPYC), summing to 50 s.", "Together these used 10 vCPU-minutes."]}}